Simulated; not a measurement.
{"fragment": "CH3CH2OH", "formula": "C2H6O", "covered_by": "F*, 10 in the cell, or 9.9 a nm²", "face": "Rh(111)", "about": "Part of a network of reactions for the thermal atomic layer deposition of Rh on itself. The slab was cut from the crystal at rev-vdW-DF2's lattice (a = 3.811 Å), and is 6.6 Å thick, with its lowest 50% of atoms held. In rev-vdW-DF2's tests of this slab with Cl, CO and an adatom, a finer k-mesh than the energies' moved an energy of adsorption by up to 0.01 eV (0.6%), a wider cell (where the site was the same) by 0.04 eV (2.1%), and more held layers by 0.06 eV (3.0%), where the percentages are of those energies' mean size. The clean slab has no moment in rev-vdW-DF2, but r²SCAN+rVV10 has a magnetic state that is 3 meV an atom lower, which isn't used.", "method": "Plane-wave PAW DFT in our DFT code. rev-vdW-DF2 made the structures and vibrations, from starts that learned potentials proposed, and r²SCAN+rVV10, optB88-vdW and RPBE are single points on those structures. optB88-vdW is close kin to rev-vdW-DF2, so their agreement shows little. RPBE has no dispersion, so it binds large fragments too weakly, to the slab and to each other. A star marks what is adsorbed. Energies are electronic, with no zero-point energy unless they say so. PET-MAD ran with D3 dispersion. The slab is Rh64, with its lowest 32 atoms held, in a cell of 1.01 nm² by 25 Å, with a dipole correction. Its k-mesh is 2×2 shifted for structures and 3×3 shifted for energies, which are extrapolated from a Gaussian smearing of 0.2 eV. Each energy had a search for lower electronic states. rev-vdW-DF2's also tested for a magnet, and the other methods have spin only where it found one. In a bond or a structure the slab's atoms are marked (s) and the layer's (l), and z is from the slab's highest atom under the layer alone. Atoms count as bonded within 1.22 times the sum of their covalent radii plus 0.1 Å, and hollows of different stacking aren't told apart. Wavenumbers are with the slab held still, so by the reduced mass the stretch of a bond to one of its atoms is too low, by up to about half where that atom is much the lighter. The layer is held still too, so the stretch of a heavy atom's bond to one of its light atoms can be several times too low. The layer's copies are spectators, and whatever the equation names is added to them. Every structure has that same count, which stay whole on the slab but are arranged anew, and its energy is taken against the layer alone, as its own search arranged it, which needn't be the lowest way. What is added can squeeze the spectators into the rest of a small cell, which can cost more than on a wide face at this coverage. Only a metal atom that is added, bare or in a complex, may bond to spectators, and not if one of its ligands is their like. Any other bond to one counts as another species, and so as another step. Whether such a layer would form, or last at a process's temperature, isn't tested here.", "the_layer_alone_in_rev-vdW-DF2": {"copies_by_their_bonds": {"F to 2 Rh": 4, "F to 1 Rh": 3, "F to 3 Rh": 3}}, "known_errors": ["Against 9 binding energies of H, O and small molecules on Ru, Rh and Ir, derived from measurements, the mean absolute error was 0.33 eV (29% of the mean size) in rev-vdW-DF2, 0.49 (43%) in r²SCAN+rVV10, 0.33 (29%) in optB88-vdW and 0.29 (25%) in RPBE. In rev-vdW-DF2, all of them were too strong. RPBE's error is mostly that of NH₃ and two alkanes, which it binds too weakly or not at all. In rev-vdW-DF2, 7 differences between them of over 0.2 eV (0.61 on average) were 25% off, and 100% had the right sign. So rev-vdW-DF2 missed our pass mark (0.2 eV and 25%, with differences under 50% off and 85% right in sign). Trends between faces are barely tested. No measured case had a halogen, a precursor or a large ligand, or was on Mo or a compound.", "That check is of clean faces. Among spectators only two values were checked, water's binding among O on Ru and CO's barrier to burning among O on Rh (with 0.44 of a layer, against the measured 0.5), and the mean absolute error was 0.18 eV (20% of the mean size) in rev-vdW-DF2, 0.33 (37%) in r²SCAN+rVV10, 0.18 (21%) in optB88-vdW and 0.27 (30%) in RPBE. These are too few for a pass.", "A lower arrangement may exist. A fragment that is no step's reactant has seldom had such a start.", "Of 161 random states and tops on covered faces, a search twice as long from another seed found one lower by over 0.1 eV for 29 (18%), by 1.12 eV at most, and only a higher one for 25. It found one for 1 of the 2 that had none.", "In 14 random cases with no spin in the narrower cells, VASP's r²SCAN+rVV10 gave the saddles' heights over their two ends within 0.008 eV of this program's on average (1.0% of their mean size), and 0.04 eV at worst."], "search": "The learned potential PET-MAD relaxed 72 starts, and then 48 changes to the lowest. Another learned potential relaxed the lowest again. DFT relaxed 5 of the proposed structures.", "reaction": "CH3CH2OH(g) → CH3CH2OH*", "its_energy_eV": {"covered": {"rev-vdW-DF2": -1.68, "r²SCAN+rVV10": -1.82, "optB88-vdW": -1.77, "RPBE": -0.78, "range": "1.04 eV, 69% of their mean size (0.14 eV without RPBE)", "signs": "agree"}, "clean": {"rev-vdW-DF2": -0.75, "r²SCAN+rVV10": -0.95, "optB88-vdW": -0.81, "RPBE": 0.05}}, "rise_from_the_clean_face_eV": {"rev-vdW-DF2": -0.92, "r²SCAN+rVV10": -0.87, "optB88-vdW": -0.96, "RPBE": -0.82, "range": "0.14 eV, 16% of their mean size (0.09 eV without RPBE)", "signs": "agree"}, "in_rev-vdW-DF2": {"bonded": "O to 1 Rh", "bonded_on_the_clean_face": "O to 1 Rh", "bonds_to_the_slab_Å": {"O8–Rh(s)": [2.06]}, "own_bonds_Å": {"C1–H2": 1.1, "C1–H3": 1.1, "C1–H4": 1.1, "C1–C5": 1.51, "C5–H6": 1.1, "C5–H7": 1.1, "C5–O8": 1.47, "O8–H9": 1.01}, "bader_charge_e": 0.27, "bader_charges_e": {"C1": 0.03, "H2": 0.03, "H3": 0.03, "H4": 0.02, "C5": 0.41, "H6": 0.06, "H7": 0.06, "O8": -1.02, "H9": 0.64}, "work_function_eV": {"the_layer_alone": 7.8, "with_it": 6.84}, "wavenumbers_cm-1": "35 75 121 163 202 248 291 520 785 803 837 973 1073 1116 1261 1334 1359 1367 1429 1433 1448 2885 2952 2972 3017 3032 3049", "to_the_nearest_spectators_Å": ["H9–F(l) 1.55", "H9–F(l) 2.46", "H7–F(l) 2.52"], "structure_Å": "C1 0.00 0.00 4.44; H2 0.00 0.78 5.21; H3 -0.93 -0.58 4.53; H4 0.86 -0.66 4.62; C5 0.09 0.66 3.09; H6 1.02 1.23 2.96; H7 -0.78 1.30 2.88; O8 0.05 -0.39 2.06; H9 0.71 -1.13 2.25; Rh(s) 0.11 -0.10 0.02; F(l) 1.44 -2.47 1.95; F(l) 2.87 -0.02 1.88; F(l) -0.59 3.46 1.60"}, "run_times": ["a search for a fragment's layers with the learned potential PET-MAD (88 atoms): 1,709 s on 16 vCPUs (AMD EPYC).", "anneals by molecular dynamics, and relaxations with a learned potential, and not DFT (74 atoms): 104 s on one shared H100.", "relaxations with a learned potential, and not DFT, 2 runs (74 to 83 atoms): 1 to 2 s each on one shared H100.", "rev-vdW-DF2 relaxation of a slab in our DFT code, 9 runs (74 to 83 atoms): 43 to 868 s each on 16 vCPUs (AMD EPYC, Intel Xeon).", "rev-vdW-DF2 single point on a slab in our DFT code, with a search for lower electronic states, 4 runs (74 to 83 atoms): 21 to 682 s each on 16 vCPUs (AMD EPYC, Intel Xeon).", "a search for a fragment's poses with the learned potential PET-MAD (73 atoms): 533 s on 16 vCPUs (AMD EPYC).", "a search for a fragment's poses among spectators with the learned potential PET-MAD (83 atoms): 293 s on 16 vCPUs (AMD EPYC).", "r²SCAN+rVV10 single point on a slab in our DFT code, with a search for lower electronic states, 2 runs (74 to 83 atoms): 188 to 402 s each on 16 vCPUs (AMD EPYC, Intel Xeon).", "optB88-vdW single point on a slab in our DFT code, with a search for lower electronic states, 2 runs (74 to 83 atoms): 60 to 104 s each on 16 vCPUs (AMD EPYC, Intel Xeon).", "RPBE single point on a slab in our DFT code, with a search for lower electronic states, 2 runs (74 to 83 atoms): 77 to 83 s each on 16 vCPUs (AMD EPYC, Intel Xeon).", "rev-vdW-DF2 force constants of an adsorbate by finite differences in our DFT code, 2 runs (83 atoms): 559 to 587 s each on 16 vCPUs (AMD EPYC, Intel Xeon)."]}